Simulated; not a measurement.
{"formula": "BaCaCoN2", "space_group": "C2/m", "property": "electronic permittivity and Born charges", "method": {"name": "HSE06 perturbation theory, with the ions held, on the structure from r²SCAN, in its magnetic order", "program": "dft", "known_error": "In our tests of HSE06 on 15 magnetic insulators, beside four in which it gave no value or didn't finish, the electronic permittivity was typically 6% from the measured one, and no crystal's mean error was much over 10%, except in two compounds of Eu, whose values were 20 and 51% too high."}, "notes": ["The indices and the reflectance, at normal incidence, hold well below the gap and above the vibrations, and the polarisability is by Clausius and Mossotti's relation. A single permittivity is a mean over directions, and the single index and the reflectance follow from the mean electronic permittivity. The principal indices are listed lowest first, and the birefringence is their spread.", "Tensors have x along a and y in the plane of a and b, and a Born tensor is that of the atom at its site's listed position, with a row for each direction of the field. An element's sites are numbered in the structure's order.", "The structure's stability wasn't tested in HSE06.", "The remaining notes are on the crystal's structure and ground state.", "r²SCAN can choose the wrong magnetic order, or give one to a crystal that really has none."], "caution": "Some of these results are doubtful; see the notes after them.", "values": {"electronic_permittivity": 6.64, "refractive_index": 2.58, "principal_refractive_indices": [2.31, 2.531, 2.861], "birefringence": 0.551, "reflectance_below_the_gap": 0.194, "electronic_polarisability_Å3_per_formula_unit": 14.9, "electronic_permittivity_tensor": [[8.07, 0, 0.44], [0, 5.34, 0], [0.44, 0, 6.52]], "born_charges_e": [{"site": "Ba", "mean": 2.68, "tensor": [[2.69, 0, 0.52], [0, 2.59, 0], [0.16, 0, 2.76]]}, {"site": "Ca", "mean": 2.37, "tensor": [[2.84, 0, -0.44], [0, 2.47, 0], [-0.24, 0, 1.81]]}, {"site": "Co", "mean": 0.97, "tensor": [[4.21, 0, -0.3], [0, -1.55, 0], [0.26, 0, 0.25]]}, {"site": "N1", "mean": -3.17, "tensor": [[-5.25, 0, -0.54], [0, -1.65, 0], [-0.87, 0, -2.6]]}, {"site": "N2", "mean": -2.85, "tensor": [[-4.49, 0, 0.76], [0, -1.86, 0], [0.69, 0, -2.21]]}]}, "structure": {"cell": {"a": 12.261, "b": 4.959, "c": 8.224, "beta": 130.26}, "sites": [["Ba", "4i", 0.0839, 0, 0.3607], ["Ca", "4i", 0.3094, 0, 0.1632], ["Co", "4i", 0.3733, 0, 0.8794], ["N", "4i", 0.1929, 0, 0.7877], ["N", "4i", 0.4878, 0, 0.8111]], "relaxed_in": "r²SCAN", "starting_structure": "a calculated one, made by putting other elements into a structure from the Materials Project or the Crystallography Open Database and relaxing it with the learned potential PET-OMat"}, "ground_state": {"method": "r²SCAN", "program": "dft", "energy_above_hull_meV_per_atom": 55, "magnetic_order": "antiferromagnetic"}, "notes_on_the_results": {"notes": ["Where the gap without exact exchange is narrow or closed, as it is here, HSE06's electronic permittivity can be far off.", "The remaining notes are on the crystal's structure and ground state.", "Without a U, the gap in r²SCAN of a compound with moments on an open d shell can be several times too narrow."]}, "run_times": {"this_property": ["HSE06 single point (10 atoms, 45 k-points, spin-polarised): 48 s on 16 vCPUs (Intel Xeon).", "HSE06 DFPT permittivity and Born charges with their ground state (10 atoms, 45 k-points, further k-points of its own for the field's response, spin-polarised): 5.0 min on 32 vCPUs (Intel Xeon).", "Together these used 2.9 vCPU-hours."]}}